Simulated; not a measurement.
{"film": "amorphous In–Ga–Zn oxide (In:Ga:Zn = 2:1:3)", "defect": "one added H", "series": "Added H atoms in amorphous In–Ga–Zn oxide (In:Ga:Zn = 2:1:3), from site to site", "method": "Plane-wave PAW DFT in our DFT code, at the one k-point (¼, ¼, ¼) and at the film's own fixed lattice. r²SCAN found the structures, with the middle of a smooth cutoff at 330 eV in the searches and then at 540 eV. HSE06, DD-PBE0 and HISS are single points at those structures, at 510 eV. DD-PBE0 has 1/ε∞ = 0.26 of exact exchange, by the film's calculated ε∞, and HISS is a double range-separated hybrid. An even number of electrons was relaxed without spin, and then tested for a lower magnetic state in r²SCAN, but in the hybrids only at saddles with a narrow gap. \"HSE06, relaxed\" is no single point, but has each structure converged again in HSE06. At each charge DFT relaxed starting structures about the site, and for a full shell that stayed there a learned potential proposed more. The lowest form at the site was taken, which needn't be the lowest in the cell. Where hops were searched, it then settled, step by step, into any lower minimum that it reaches with its electrons kept, either over less than 0.2 eV or, if that minimum is no hop away, by a way no higher than its lowest hop. Values are for the settled form unless they say otherwise. H was searched throughout one sphere, of radius 3.5 Å about an O, so its forms lie at different places. At +1 it's a hydroxyl. At −1 it was searched as H⁻ on metal, and separately as a hydroxyl beside two electrons that metals trap within 4.2 Å of the H, and a level takes the lower of those in each method unless it says otherwise. That second search mostly began by drawing two metals together as the O between them made way. It had no learned potential, hops or settling, so how fast its form arises is unknown, and charge 0 wasn't started from it. A formation energy has the Fermi level at the conduction edge, counts O from ½O₂ and H from ½H₂ at rest, and has Kumagai and Oba's correction for a charge's images. A level (q/q′) is the Fermi level at which those charges tie. Levels are counted from the same method's conduction edge in the perfect cell, with its atoms at rest, so a negative one is in the gap and a positive one in the band. That edge is at Γ, from a 2×2×2 mesh. Electrons that spread over more than a quarter of the atoms are the band's, and give no value. Atoms' shares and charges, lengths and harmonic wavenumbers are r²SCAN's. A free energy adds the ideal gas and three modes for each atom that comes or goes, and no other change in the film's vibrations or edges. To see whether the glass itself had relaxed, each full shell's form was undone, with any missing O put back in the best of up to 25 holes. A form one hop away wasn't, and may include such a gain. It's the end of one of the lowest few hops, and others may end lower. In, Ga and Zn count as bonded to O within 2.65, 2.35 and 2.5 Å, and to H within 2.45, 2.2 and 2.25. A bond to O is broken or made if it passes that by 0.15 Å on both sides. Coordinates are in Å from the O, the vacant site, the H or the middle of two H.", "film's_making": "The film is modelled by 7 cubic, periodic and stoichiometric cells of 162 atoms, with no surface and no hydrogen of their own. A learned potential cooled each from a melt, at 10 K/ps from 1,900 to 700 K, at no pressure. 3 more of this film's cells were dropped for beginning to crystallise. r²SCAN relaxed the cells to zero pressure, though a cube keeps a shear stress of about 1 GPa, and aged them: it put a vacancy (neutral, and +2) or a proton at each O, or a hydride beside each metal atom, relaxed, undid that and relaxed again, and kept any form that was over 0.04 eV lower with no O–O or metal–metal bond. A wider search can still find lower ones. A sputtered or ALD film isn't made so, and its structure may differ.", "known_errors": "At 34 sites r²SCAN's search was repeated with twice the effort and another seed. Of their 60 forms, 49 kept their energy within 0.05 eV. Seven came out lower, by up to 0.4 eV (about 30% of r²SCAN's gap), and four higher, by up to 0.75. Forms in five compositions were relaxed again in cells eight times as large, in r²SCAN at the lower cutoff and with no new search. Some bare vacancies then gave their electrons to the band, and fell by 0.4 to 1.5 eV (30% of r²SCAN's gap or more), so the small cell can hold forms that a film wouldn't. They were all three neutral ones whose filled level lay within 0.3 eV of the conduction edge, three of 13 from there to 0.7, and seven of nine at +1 within 0.6, but none of 13 deeper forms. With electrons kept at the defect, 39 levels moved by 0.05 eV (root mean square; 4% of that gap), and 81 formation energies by 0.06, but 20 others, in which more than five atoms move over 0.5 Å, by 0.18 (15%). At the same structures, 16 r²SCAN levels differed in VASP by 0.04 eV, and 40 formation energies by 0.07 (root mean squares; 3 and 5% of the gap). From each method's conduction edge, 29 levels lay on average 0.57 eV higher in r²SCAN than in the RPA with G₀W₀'s edge, and 0.40 higher in HSE06 (19 and 14% of G₀W₀'s gap). DD-PBE0's and HISS's differed from the RPA's by 2 and 5% of it (root mean squares), though their gaps are 17% wider. Those tests were made before the hydroxyl was searched at −1. With about twice the starts its energy stayed within 0.05 eV at 17 of 24 sites, fell at six, by up to 0.3 eV (about 25% of r²SCAN's gap), and rose at one, by 0.4. A site then also starts from the whole cell's other minima, which lowered about one in eight, by a median of 0.3 eV and up to 1.2. Others may be missed by as much. In cells eight times as large, 20 forms with two electrons trapped beside one H were relaxed again too. Five of the nine whose filled level lay over r²SCAN's conduction edge or within 0.3 eV of it gave them to the band, but none of 11 deeper ones. With their electrons kept, their levels moved by 0.05 eV (root mean square; 3% of r²SCAN's gap). With the hydroxyl, 13 r²SCAN levels differed in VASP by 0.02 eV (2% of the gap), and 11 lay on average 0.57 eV over the RPA's, HSE06's 0.36 over, DD-PBE0's 0.04 under and HISS's 0.06 over (19, 12, 1 and 2% of G₀W₀'s gap). The correction for images puts its whole charge at the H, which by a model of two point charges lowers its level by about 0.02 eV.", "lab_check": "We found no measured thermodynamic level or formation energy of this defect in an amorphous film, so those and their trends with composition are unchecked. r²SCAN and HSE06 make H a shallow donor in crystalline ZnO, In₂O₃ and β-Ga₂O₃, as H or muonium is observed to be, while DD-PBE0 and HISS put its (+1/−1) level 0.3 eV under β-Ga₂O₃'s conduction edge. In dense amorphous InGaZnO₄ each method makes the lowest H⁺ stabler than the lowest H⁻ up to the conduction edge, in all eight cells, and in HSE06 no neutral atom was stable at any of 58 sites, as measured carriers and muons imply. A hydroxyl beside two trapped electrons, which was searched after that check, is stabler than the cell's lowest H⁺ at the edge in one of them in DD-PBE0 and HISS, and in none in r²SCAN or HSE06. With no bar set, H⁻'s filled level there (at the 50 or so sites where it stood out from the valence band) was on average 27% shallower in HSE06 than a measured state that grows with H but may be OH's, and 3 to 6% deeper in HISS and DD-PBE0. Five of hydrogen's harmonic wavenumbers in crystalline ZnO and In₂O₃ were 5.3% from measured ones in r²SCAN (root mean square, with the stretches' anharmonicity taken out), which just misses our bar of 5%. HSE06's gap of amorphous InGaZnO₄ is 21% under measured ones, and DD-PBE0's and HISS's are 8 to 9% over.", "cell": {"atoms": "In24 Ga12 Zn36 O90", "side_Å": 12.56, "film's_density_g/cm³": 6.06}, "site": "cell 6, site 148, an O that was chosen at random, apart from its cell's others", "cell's_gap_eV": {"r²SCAN": 1.0, "HSE06": 2.11, "DD-PBE0": 2.89, "HISS": 3.0, "HSE06, relaxed": 2.18}, "calculated_static_permittivity_in_the_correction": 14.4, "charges": [{"charge": "+1", "starting_structures": "55, of which 17 went to another place or bonding", "hydrogen_is": "a hydroxyl", "hydrogen": [{"nearest_O_Å": 0.994, "next_O_Å": 1.72, "between_those_O_Å": 2.7, "nearest_O's_metals": "In at 2.15 Å (6 O), In at 2.17 Å (5 O), In at 2.40 Å (6 O)", "Bader_charge_e": 0.63}], "from_the_chosen_site_Å": 2.76, "film's_change": {"furthest_move": "Zn by 2.12 Å", "move_over_0.5_Å": "1 Zn, 2 In and 1 O", "bonds_broken": "2 In–O and 3 Zn–O", "bonds_made": "3 In–O and 2 Zn–O"}, "atoms_within_3.5_Å_xyz": "H 0.00 0.00 0.00; O -0.96 0.12 -0.22; O 1.54 -0.64 0.43; Ga 0.79 -2.16 1.18; In -1.40 -1.47 -1.60; O 0.75 -1.19 -2.21; In -1.44 2.09 -0.99; O 0.46 1.97 -2.04; O -0.70 -2.84 0.29; In -2.95 -0.34 1.03; In 2.61 0.67 1.74; O 0.90 1.42 2.81; O -2.01 0.78 2.47; In 2.84 -1.19 -1.27; Zn 0.63 0.40 -3.25; O 0.05 -1.85 2.85; O -0.55 3.39 0.30", "H's_wavenumbers_cm⁻¹": [3141, 1112, 944], "formation_energy_eV": {"r²SCAN": -1.0, "HSE06": -0.85, "DD-PBE0": -0.52, "HISS": -0.5, "HSE06, relaxed": -0.83}, "of_which_the_images'_correction_in_r²SCAN_eV": 0.07, "to_add_for_a_free_energy_eV": {"for its H, against 0.05 bar of H₂": {"100 °C": 0.44}}}, {"charge": "0", "searched_without": "any start from the hydroxyl beside trapped electrons, which with one electron may be a form too, and the lowest", "starting_structures": "2, of which 2 gave electrons to the conduction band", "no_form": "r²SCAN found none here, and the hybrids weren't tried."}, {"charge": "−1", "searched_as": "H⁻ on metal", "starting_structures": "45, of which 4 went to another place or bonding and 12 gave electrons to the conduction band", "hydrogen_is": "H on metal", "hydrogen": [{"nearest_O_Å": 2.392, "its_metals": "In at 1.77 Å (4 O)", "Bader_charge_e": -0.39}], "from_the_chosen_site_Å": 3.0, "film's_change": {"furthest_move": "Zn by 0.66 Å", "move_over_0.5_Å": "1 Zn and 1 O", "bonds_broken": "1 Zn–O", "bonds_made": "1 In–O"}, "atoms_within_3.5_Å_xyz": "H 0.00 0.00 0.00; In -1.19 -0.71 1.10; O 2.08 -0.77 0.90; Zn 1.01 -2.22 0.09; Zn 1.31 0.62 2.01; O 1.00 -1.36 -1.82; O -2.55 0.53 0.03; In 2.55 -0.09 -1.04; O -0.21 2.33 -1.50; O -0.50 0.59 2.71; O -0.74 -2.72 0.61; O 1.14 2.42 1.22; Zn -1.98 2.10 -0.96; Ga -0.52 -1.48 -2.91; Zn 0.24 1.45 -3.06; In -0.88 2.63 2.13", "H's_wavenumbers_cm⁻¹": [1604, 763, 579], "highest_filled_Kohn–Sham_level_with_over_8%_on_H,_where_near_or_over_the_valence_edge_eV": {"r²SCAN": -0.84, "HSE06": -1.69, "DD-PBE0": -2.46, "HISS": -2.49, "HSE06, relaxed": -1.71}, "formation_energy_eV": {"r²SCAN": 1.52, "HSE06": 1.35, "DD-PBE0": 0.99, "HISS": 0.89, "HSE06, relaxed": 1.33}, "of_which_the_images'_correction_in_r²SCAN_eV": 0.09, "to_add_for_a_free_energy_eV": {"for its H, against 0.05 bar of H₂": {"100 °C": 0.3}}}, {"charge": "−1", "searched_as": "a hydroxyl beside two trapped electrons", "starting_structures": "97, of which 70 gave electrons to the conduction band, 3 trapped their charge elsewhere in the film and 5 went to another place or bonding", "hydrogen_is": "a hydroxyl", "hydrogen": [{"nearest_O_Å": 1.006, "next_O_Å": 1.62, "between_those_O_Å": 2.62, "nearest_O's_metals": "Zn at 2.12 Å (4 O), In at 2.24 Å (6 O), In at 2.26 Å (5 O)", "Bader_charge_e": 0.61}], "trapped_electrons": {"of_the_highest_filled_level": "In with 3 O has 22% (and gains 0.74 e), Zn with 4 O has 12% (and gains 0.18 e)", "closest_of_those_metals": "In–Zn at 2.59 Å, against 3.09 in the perfect film"}, "from_the_chosen_site_Å": 3.32, "film's_change": {"furthest_move": "O by 0.98 Å", "move_over_0.5_Å": "3 O and 2 Zn", "bonds_broken": "2 In–O and 2 Zn–O", "bonds_made": "2 Zn–O"}, "atoms_within_3.5_Å_xyz": "H 0.00 0.00 0.00; O -0.59 -0.33 -0.74; O 0.93 0.52 1.21; Zn 0.77 -0.80 -2.30; Zn 0.18 2.32 1.05; O 2.02 -1.45 -0.79; In -0.11 -0.71 2.53; O -2.06 -0.23 1.77; In -1.17 1.40 -2.07; In -2.60 -1.10 -0.09; O -0.40 2.78 -0.80; In 2.92 -0.08 0.70; O 0.39 -2.59 1.66; Ga 1.14 -2.90 -0.01; O 0.80 1.10 -2.97; O -3.07 0.61 -1.45", "H's_wavenumbers_cm⁻¹": [2882, 1152, 1017], "trapped_electrons'_Kohn–Sham_level_eV": {"r²SCAN": 0.18, "HSE06": -0.27, "DD-PBE0": -0.97, "HISS": -0.66, "HSE06, relaxed": -0.45}, "formation_energy_eV": {"r²SCAN": 0.8, "HSE06": 0.57, "DD-PBE0": 0.24, "HISS": 0.3, "HSE06, relaxed": 0.53}, "of_which_the_images'_correction_in_r²SCAN_eV": 0.04, "to_add_for_a_free_energy_eV": {"for its H, against 0.05 bar of H₂": {"100 °C": 0.43}}, "relaxed_at_+1,_in_r²SCAN_at_the_lower_cutoff": {"over_the_form_given_at_+1_eV": 0.85, "film's_furthest_atom_from_its_first_place_Å": 0.85}}], "level_(+1/−1)_from_the_conduction_edge_eV": {"r²SCAN": 0.9, "HSE06": 0.71, "DD-PBE0": 0.38, "HISS": 0.4, "HSE06, relaxed": 0.68}, "that_level_with_each_form_at_−1_eV": {"searched as H⁻ on metal": {"r²SCAN": 1.26, "HSE06": 1.1, "DD-PBE0": 0.76, "HISS": 0.69, "HSE06, relaxed": 1.08}, "searched as a hydroxyl beside two trapped electrons": {"r²SCAN": 0.9, "HSE06": 0.71, "DD-PBE0": 0.38, "HISS": 0.4, "HSE06, relaxed": 0.68}}, "stable_charge_at_the_conduction_edge,_before_any_hop": {"r²SCAN": "+1", "HSE06": "+1", "DD-PBE0": "+1", "HISS": "+1", "HSE06, relaxed": "+1"}, "those_methods_agree_on_it": true, "repeats": [{"method": "Exact exchange with RPA correlation in our DFT code, on r²SCAN's orbitals, with a screening cutoff of 200 eV and at the same k-point and structures. The program warns of so coarse a mesh, but in one InGaZnO₄ cell a 2×2×2 one moved a level and two barriers by under 0.01 eV (about 1% of a barrier). The gap and the edge are G₀W₀'s, on r²SCAN, with a 2×2×2 mesh and a screening cutoff of 100 eV, and the images' correction is r²SCAN's.", "cell's_gap_eV": 2.53, "level_(+1/−1)_with_the_first_form_at_−1,_from_the_conduction_edge_eV": 0.7}], "notes": ["At charge +1, the film doesn't go back once the defect is undone, but in r²SCAN stays 0.51 eV over where it began.", "In the second form at −1, in r²SCAN and HSE06, the highest filled level lies over the conduction edge or within 0.3 eV of it, so in a larger cell the band may take its electrons.", "In the second form at −1, the film doesn't go back once the defect is undone, but in r²SCAN stays 0.10 eV over where it began."], "note_on_the_runs": "A run of rough relaxations has up to four, with the time of all and the steps of the longest.", "run_times": ["rough r²SCAN relaxations of a search, in our DFT code, 32 runs (162 to 163 atoms): 36 to 426 s each on 8 vCPUs (AMD EPYC).", "relaxations with a learned potential, and not DFT, 2 runs (163 atoms): 6 s each on one shared H100.", "r²SCAN relaxation and single point, in our DFT code, 7 runs (162 to 163 atoms): 140 to 211 s each on 8 vCPUs (AMD EPYC).", "single points in HSE06, DD-PBE0, HISS, with the search for lower states, in our DFT code, 3 runs (162 to 163 atoms): 35 to 43 s each on one H200.", "HSE06 relaxation and single point, in our DFT code, 3 runs (162 to 163 atoms): 19 to 23 s each on one H200.", "r²SCAN force constants by finite differences, in our DFT code, 3 runs (163 atoms): 136 to 677 s each on 8 vCPUs (AMD EPYC, Intel Xeon).", "the molecule H₂ in each method, in our DFT code (2 atoms): 46 s on one H200.", "rough r²SCAN relaxations of a search, in our DFT code, 27 runs (162 to 163 atoms): 125 to 2,773 s each on 4 vCPUs (AMD EPYC, Intel Xeon).", "single points in HSE06, DD-PBE0, HISS, with the search for lower states, in our DFT code (163 atoms): 2,114 s on 16 vCPUs (Intel Xeon).", "HSE06 relaxation and single point, in our DFT code (163 atoms): 1,392 s on 16 vCPUs (Intel Xeon).", "single point with r²SCAN, then GW, in our DFT code (162 atoms): 33 s on one H200.", "single point with r²SCAN, then the RPA, in our DFT code, 2 runs (163 atoms): 75 s each on one H200.", "single points in r²SCAN, HSE06, DD-PBE0, HISS, with the search for lower states, in our DFT code (162 atoms): 98 s on one H200.", "single points in HSE06, with the search for lower states, in our DFT code (162 atoms): 36 s on one H200."]}